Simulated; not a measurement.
{"formula": "K2PoCl8", "space_group": "C2/m", "property": "electric field gradients and quadrupole couplings", "method": {"name": "r²SCAN+rVV10", "program": "dft", "known_error": "In our tests on 74 crystals, 83 quadrupole couplings of various elements lay typically 10% from the measured ones, and within 25% four times in five, though small ones can be far off."}, "notes": ["The gradients are for atoms at rest. Vzz is the tensor's principal value of largest size. A coupling is the size of eQVzz/h, for the isotope's tabulated quadrupole moment Q (Stone, IAEA, INDC(NDS)-0833, 2021). A site's number counts its element's sites in the structure's order.", "Spin–orbit coupling is left out, which can move the gradients at and beside Po. In our tests it moved some heavy elements' by next to nothing, and Bi's in Bi₂Se₃ by over half.", "We haven't compared a gradient at Po with measurement, so the known error doesn't cover it.", "The remaining notes are on the crystal's structure and ground state.", "Nearly all the compounds of Po from which the hull is built are copies of like elements' compounds, so a missing competing phase is likelier than usual.", "Without spin–orbit coupling, the gap in r²SCAN+rVV10 of a compound of Pb, Bi or Po can be far wider than the real one, as it is in PbTe and Bi₂Te₃.", "With spin–orbit coupling a gap in r²SCAN+rVV10 is usually too narrow, so it needn't be nearer the real one than the gap without."], "structure": {"cell": {"a": 11.398, "b": 9.023, "c": 7.794, "beta": 115.71}, "sites": [["K", "4i", 0.2623, 0, 0.6219], ["Po", "2a", 0, 0, 0], ["Cl", "4i", 0.2245, 0, 0.9861], ["Cl", "4i", 0.4224, 0, 0.3671], ["Cl", "8j", 0.085, 0.1983, 0.2711]], "relaxed_in": "r²SCAN+rVV10", "starting_structure": "a guess, made by putting other elements into another crystal's structure, with its cell estimated from like compounds, by learned potentials and a fit to DFT's volumes"}, "values": {"sites": {"K": {"Vzz_1e21_V_per_m2": 1.19, "asymmetry": 0.64, "isotope": "39K", "quadrupole_coupling_size_MHz": 1.74, "highest_NQR_line_MHz": 0.927}, "Po": {"Vzz_1e21_V_per_m2": -2.38, "asymmetry": 0.13}, "Cl1": {"Vzz_1e21_V_per_m2": 14.0, "asymmetry": 0.49, "Vzz_axis": "along a (towards a neighbouring Po)", "isotope": "35Cl", "quadrupole_coupling_size_MHz": 27.7, "highest_NQR_line_MHz": 14.4}, "Cl2": {"Vzz_1e21_V_per_m2": 52.0, "asymmetry": 0.08, "Vzz_axis": "towards a neighbouring Cl", "isotope": "35Cl", "quadrupole_coupling_size_MHz": 103, "highest_NQR_line_MHz": 51.4}, "Cl3": {"Vzz_1e21_V_per_m2": 15.2, "asymmetry": 0.12, "Vzz_axis": "towards a neighbouring Po", "isotope": "35Cl", "quadrupole_coupling_size_MHz": 30.0, "highest_NQR_line_MHz": 15.0}}}, "ground_state": {"method": "r²SCAN+rVV10", "program": "dft", "energy_above_hull_meV_per_atom": 52, "magnetic_order": "none"}, "notes_on_the_results": {"notes": ["By Löwdin's projections, Cl1's p orbital along the axis of Vzz holds 1.65 electrons, and the two across it 1.92 each on average; Cl2's p orbital along the axis of Vzz holds 1.11 electrons, and the two across it 1.98 each on average; Cl3's p orbital along the axis of Vzz holds 1.66 electrons, and the two across it 1.95 each on average. These counts move charge from anions to cations, so they compare only between sites with like neighbours, and to about 0.03 electron. In our tests such counts followed large changes of a gradient, but not always those of about 10%."]}, "run_times": {"this_property": ["r²SCAN+rVV10 single point with electric field gradients (11 atoms, 100 k-points): 11 s on 16 vCPUs (Intel Xeon).", "r²SCAN+rVV10 single point (11 atoms, 100 k-points): 12 s on 16 vCPUs (Intel Xeon).", "Together these used 6.1 vCPU-minutes."]}}